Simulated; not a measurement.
{"reaction": "AlMe2(nPr) → AlHMe2 + propene", "what": "β-Hydride elimination from nPr in dimethyl(propyl)aluminium, in the gas", "ligands": {"Me": "methyl", "nPr": "propyl"}, "about": "Each species is calculated as one uncharged molecule in vacuum, in its lowest form found, whatever its form in a real solid, liquid or vapour. Molecules are chosen to fill series, and some have never been made.", "series": ["β-Hydride elimination from nPr in MMe2(nPr), in the gas", "β-Hydride elimination from X in AlMe2X, in the gas", "β-Hydride elimination from nPr in Al(nPr)Z2, in the gas"], "method": {"program": "The DFT code, in Gaussian basis sets, with all electrons and scalar relativity (X2C).", "structures": "Shapes, conformers and spins were searched with the learned potential OrbMol-v2. The lowest few of each spin were then relaxed in PBE0-D3(BJ), which also gave the harmonic vibrations. That used x2c-TZVPPall on C and H, and the energies' basis on other atoms.", "energies": "Single points on those structures, each with a search for lower electronic states, in x2c-TZVPPall (quadruple zeta from K on) with added diffuse functions, and with no counterpoise correction. Open shells are unrestricted, and so is a singlet where that lowers it. Each species has the spin that is lowest in ωB97M-V, which is the main method. ωB97M(2) is a double hybrid.", "CCSD(T)": "On restricted Hartree–Fock orbitals, in x2c-TZVPPall, plus MP2's change on going to x2c-QZVPPall with added diffuse functions. Hf to Hg instead have cc-pwCVTZ-PP and cc-pwCVQZ-PP, with core potentials. The valence is correlated, with any shells just under it, and the rest is frozen. It isn't extrapolated to a complete basis.", "thermal_terms": "An ideal gas at 1 bar, of rigid rotors with PBE0-D3(BJ)'s unscaled harmonic vibrations. The entropy of modes under about 100 cm⁻¹ is damped by Grimme's formula. Only one conformer counts, so entropies and free energies of floppy molecules are rough. All the methods share these terms, and the spin–orbit shift.", "charges_and_bond_orders": "Intrinsic charges and spin populations come from the DFT code's own form of intrinsic atomic orbitals, and bond orders are Wiberg–Mayer indices in similar orbitals.", "spin_orbit_coupling": "Only degenerate radicals' first-order lowering is counted, from their PBE0 orbitals, or for a free atom from the DFT code's built-in PBE atom."}, "check_against_measurements": "This kind of step is unchecked, as the check had no such case. On 16 measured enthalpies of reductive elimination (of H2, CH4, SiH4 or a halogen, mostly from groups 13 and 14), ωB97M-V is off by a mean of 11 kJ/mol (3.7%), and passes the marks that were set beforehand.", "check_of_the_search": "Of 139 random reactions that were searched again, with 2.5 times the effort and other random starts, 0 of 263 species and 2 of 32 saddles came out over 4 kJ/mol lower. The largest fall in a barrier was 41 kJ/mol (13%). The reaction enthalpies moved by a mean of 0.1 kJ/mol (0.04%). That leaves out 1 whose repeat hadn't ended.", "products_less_reactants": {"enthalpy_at_298_K_kJ_per_mol": {"ωB97M-V": 111.3, "PBE0-D3(BJ)": 122.1, "r²SCAN-D4": 114.4, "ωB97M(2)": 110.7, "CCSD(T)": 107.0}, "agreement": "The 5 values agree on its sign. They span 15 kJ/mol, or 14% of ωB97M-V's.", "its_parts_kJ_per_mol": {"ωB97M-V electronic energy": 127.8, "spin–orbit shift": 0.0, "PBE0-D3(BJ) zero-point energy": -18.2, "heating to 298 K": 1.7}, "PBE0-D3(BJ)_entropy_at_298_K_J_per_mol_K": 156, "ωB97M-V_Gibbs_energy_at_1_bar_kJ_per_mol": {"298 K": 65, "500 K": 31, "700 K": -2}, "D3(BJ)_dispersion's_part_of_PBE0's_value_kJ_per_mol": 11.1}, "barrier": {"path": "One step, in the reactant's spin, in which a hydrogen moves from the ligand's β carbon to the centre, through a four-membered ring. No other mechanism was searched, and one may be faster.", "search": "It's the lowest found in 16 tries with the learned potential OrbMol-v2, refined in PBE0-D3(BJ). Only the potential's own saddle, which lies close by, was followed downhill to both sides.", "check_against_measurements": "A check on 9 measured activation energies (of β-hydride elimination from alkyls of B, Al and Ga, and of the decay of SiH4, Si2H6 and GeH4) missed its marks, as only 5 gave a saddle in PBE0. With ωB97M-V added for such saddles, 9 of the same cases give one, and ωB97M-V is off by a mean of 10 kJ/mol (6.3%), and most on Si2H6, whose saddle lies under its products. Its changes between like molecules are 83% off, and too few are clear for a verdict.", "from_the_separate_reactants_to_the_saddle_without_tunnelling": {"enthalpy_at_298_K_kJ_per_mol": {"ωB97M-V": 116.6, "PBE0-D3(BJ)": 109.4, "r²SCAN-D4": 97.3, "ωB97M(2)": 120.4, "CCSD(T)": 119.5}, "agreement": "The 5 values agree on its sign. They span 23 kJ/mol, or 20% of ωB97M-V's.", "its_parts_kJ_per_mol": {"ωB97M-V electronic energy": 128.9, "spin–orbit shift": 0.0, "PBE0-D3(BJ) zero-point energy": -9.7, "heating to 298 K": -2.6}, "PBE0-D3(BJ)_entropy_at_298_K_J_per_mol_K": -24, "ωB97M-V_Gibbs_energy_at_1_bar_kJ_per_mol": {"298 K": 124, "500 K": 127, "700 K": 129}, "D3(BJ)_dispersion's_part_of_PBE0's_value_kJ_per_mol": -1.8}, "saddle_in_PBE0-D3(BJ)": {"imaginary_wavenumber_cm⁻¹": 614, "breaking": [{"bond": "C–H", "length_Å": 1.751, "order": 0.26}, {"bond": "Al–C", "length_Å": 2.137, "order": 0.43}], "forming": [{"bond": "Al–H", "length_Å": 1.669, "order": 0.55}], "moving_hydrogen's_intrinsic_charge_e": -0.17, "centre's_intrinsic_charge_e": 0.97, "atoms_Å": "Al 0.000 0.000 0.000; C -0.778 -1.400 1.134; H -0.286 -2.363 0.971; H -1.842 -1.538 0.925; H -0.684 -1.158 2.196; C 0.102 0.010 -1.962; H 0.601 0.902 -2.347; H 0.652 -0.859 -2.333; H -0.895 -0.021 -2.408; C 1.421 2.921 0.295; C 1.205 1.654 1.059; C 1.929 0.496 0.775; H 1.593 2.718 -0.762; H 0.581 3.608 0.390; H 2.319 3.407 0.689; H -0.465 1.504 0.553; H 0.814 1.771 2.064; H 2.607 0.498 -0.071; H 2.118 -0.224 1.561"}}, "rates": {"method": "Transition-state theory for this one path, with no tunnelling or recrossing. It's capped where the step or its reverse would outrun the collisions of hard spheres 5 Å across. It's the forward rate alone, in the high-pressure limit, so a small molecule at a reactor's pressure can be far slower, and a surface far faster. The rates aren't checked against measurements, and an error of 10 kJ/mol changes one 8-fold at 300 °C. The methods share their entropies, whose error can be tenfold too, and isn't in the spread.", "200 °C": {"log10_of_the_rate_per_s": {"ωB97M-V": -0.9, "PBE0-D3(BJ)": -0.1, "r²SCAN-D4": 1.2, "ωB97M(2)": -1.4, "CCSD(T)": -1.3}, "spread_across_methods_in_powers_of_ten": 2.6, "in_ωB97M-V": {"set_by": "the saddle", "ΔH_kJ_per_mol": 116, "log10_of_the_prefactor_of_exp(−ΔH/RT)_per_s": 11.9}}, "300 °C": {"log10_of_the_rate_per_s": {"ωB97M-V": 1.5, "PBE0-D3(BJ)": 2.1, "r²SCAN-D4": 3.2, "ωB97M(2)": 1.1, "CCSD(T)": 1.2}, "spread_across_methods_in_powers_of_ten": 2.1, "in_ωB97M-V": {"set_by": "the saddle", "ΔH_kJ_per_mol": 116, "log10_of_the_prefactor_of_exp(−ΔH/RT)_per_s": 12.0}}, "400 °C": {"log10_of_the_rate_per_s": {"ωB97M-V": 3.2, "PBE0-D3(BJ)": 3.7, "r²SCAN-D4": 4.7, "ωB97M(2)": 2.9, "CCSD(T)": 3.0}, "spread_across_methods_in_powers_of_ten": 1.8, "in_ωB97M-V": {"set_by": "the saddle", "ΔH_kJ_per_mol": 116, "log10_of_the_prefactor_of_exp(−ΔH/RT)_per_s": 12.2}}}, "species": [{"species": "AlMe2(nPr)", "name": "dimethyl(propyl)aluminium", "formula": "C5H13Al", "spin": "singlet", "starts_relaxed": {"by the learned potential": 32, "by DFT, until clearly higher": 3}, "in_PBE0-D3(BJ)": {"bonds_to_the_centre": [{"ligand": "Me", "count": 2, "distances_Å": {"Al–C": 1.958}, "bond_order": 0.83, "relaxed_force_constant_N_per_m": 225, "ligand's_intrinsic_charge_e": -0.39}, {"ligand": "nPr", "count": 1, "distances_Å": {"Al–C": 1.968}, "bond_order": 0.81, "relaxed_force_constant_N_per_m": 215, "ligand's_intrinsic_charge_e": -0.37}], "angles_degrees": {"C–Al–C": [119, 120, 121]}, "centre's_charge_e": {"intrinsic": 1.15, "Bader": 2.29}, "dipole_moment_D": 0.19, "highest_filled_level_eV": -7.06, "orbital_gap_eV": 6.65, "zero_point_energy_kJ_per_mol": 429.1, "entropy_at_298_K_J_per_mol_K": 424, "strongest_harmonic_infrared_bands_[cm⁻¹,km/mol]": [[691, 86], [710, 106], [747, 149], [3025, 71], [3093, 89]], "atoms_Å": "Al 0.000 0.000 0.000; C 0.440 -1.056 -1.589; H -0.469 -1.329 -2.137; H 0.922 -1.999 -1.313; H 1.099 -0.536 -2.287; C -1.010 -0.849 1.449; H -1.171 -0.193 2.307; H -1.994 -1.179 1.097; H -0.502 -1.749 1.810; C 1.747 1.722 2.311; C 0.649 2.437 1.542; C 0.499 1.900 0.120; H 2.708 1.816 1.798; H 1.868 2.119 3.321; H 1.529 0.652 2.408; H 0.863 3.512 1.533; H -0.297 2.326 2.084; H -0.266 2.473 -0.423; H 1.425 2.069 -0.443"}}, {"species": "AlHMe2", "name": "hydridodimethylaluminium (DMAH)", "formula": "C2H7Al", "spin": "singlet", "starts_relaxed": {"by the learned potential": 16, "by DFT, until clearly higher": 1}, "in_PBE0-D3(BJ)": {"bonds_to_the_centre": [{"ligand": "H", "count": 1, "distances_Å": {"Al–H": 1.593}, "bond_order": 0.9, "relaxed_force_constant_N_per_m": 203, "ligand's_intrinsic_charge_e": -0.25}, {"ligand": "Me", "count": 2, "distances_Å": {"Al–C": 1.953}, "bond_order": 0.84, "relaxed_force_constant_N_per_m": 229, "ligand's_intrinsic_charge_e": -0.39}], "angles_degrees": {"C–Al–C": [121], "C–Al–H": [119, 120]}, "centre's_charge_e": {"intrinsic": 1.03, "Bader": 2.27}, "dipole_moment_D": 0.67, "highest_filled_level_eV": -7.76, "orbital_gap_eV": 6.87, "zero_point_energy_kJ_per_mol": 201.6, "entropy_at_298_K_J_per_mol_K": 316, "strongest_harmonic_infrared_bands_[cm⁻¹,km/mol]": [[710, 130], [740, 80], [776, 264], [1216, 54], [1884, 245]], "atoms_Å": "Al 0.000 0.000 0.000; H -1.112 -0.915 -0.681; C -0.494 1.126 1.518; H -1.527 1.475 1.458; H 0.158 1.996 1.629; H -0.413 0.551 2.447; C 1.837 -0.031 -0.665; H 2.546 -0.225 0.146; H 2.001 -0.779 -1.443; H 2.112 0.944 -1.080"}}, {"species": "propene", "name": "propene", "formula": "C3H6", "smiles": "C=CC", "spin": "singlet"}], "run_times": ["search over shapes, conformers and spins, with the learned potential OrbMol-v2, 3 runs (9 to 19 atoms): 14 to 83 s each on 4 vCPUs (AMD EPYC).", "PBE0-D3(BJ) relaxations and vibrations, in the DFT code (19 atoms): 142 s on 8 vCPUs (AMD EPYC).", "single points in four functionals, with PBE0's charges and bond orders, in the DFT code, 2 runs (19 atoms): 89 to 100 s each on 8 vCPUs (AMD EPYC).", "PBE0-D3(BJ) relaxations and vibrations, in the DFT code, 2 runs (9 to 10 atoms): 12 to 19 s each on 4 vCPUs (AMD EPYC).", "single points in four functionals, with PBE0's charges and bond orders, in the DFT code, 2 runs (9 to 10 atoms): 27 to 32 s each on 4 vCPUs (AMD EPYC).", "CCSD(T) in a triple-zeta basis, and MP2 in a quadruple-zeta one, in the DFT code, 2 runs (19 atoms): 151 to 185 s each on 16 vCPUs (AMD EPYC).", "CCSD(T) in a triple-zeta basis, and MP2 in a quadruple-zeta one, in the DFT code, 2 runs (9 to 10 atoms): 7 to 8 s each on 8 vCPUs (AMD EPYC).", "search for the saddle point, with the learned potential OrbMol-v2 (19 atoms): 202 s on 4 vCPUs (AMD EPYC).", "PBE0-D3(BJ) saddle search and vibrations, in the DFT code (19 atoms): 80 s on 8 vCPUs (AMD EPYC)."]}